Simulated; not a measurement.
{"formula": "Li2Se", "space_group": "Fm-3m", "property": "surface energy and band edges", "of": {"face": "(1 1 1)", "termination": "Li, with Se at 0.86 Å beneath it as cut"}, "method": {"name": "r²SCAN on a slab, with HSE06 for the band edges that are marked so", "program": "dft", "known_error": "In our tests on ten faces, ionisation energies were on average 0.4 eV off in HSE06 and 0.8 in r²SCAN, and up to 1.1 and 1.7 too low (MgO), and seven faces' affinities 0.3 and 0.4 eV off on average, and up to 0.9 and 1.2; the surface energy is untested."}, "notes": ["The cut breaks 12.9 Li–Se (2.59 Å) bonds per nm², for the two new faces together.", "The slab is bare and stoichiometric. A learned potential (PET-OMat) chose its cut and starting positions, from which r²SCAN relaxed it, with its middle held. A reconstruction may have been missed.", "The remaining notes are on the crystal's structure and ground state.", "The gap in r²SCAN is typically 20 to 30% too narrow, by our tests."], "caution": "The crystal's structure or ground state is in some doubt; see the notes after the results.", "values": {"surface_energy_J_per_m2": 0.34, "ionisation_energy_eV": 4.71, "electron_affinity_eV": 1.23, "ionisation_energy_hse06_eV": 5.02, "electron_affinity_hse06_eV": 1.2, "gap_at_face_eV": 3.48, "tensile_surface_stress_averaged_over_directions_N_per_m": 0.4, "outer_atoms_move_out_from_slab_middle_A": {"Li": -0.17}}, "structure": {"cell": {"a": 5.985}, "sites": [["Li", "8c", 0.25, 0.25, 0.25], ["Se", "4a", 0, 0, 0]], "relaxed_in": "r²SCAN", "starting_structure": "a measured one from the Crystallography Open Database", "slab": {"atoms": 21, "thickness_A": 24.2, "surface_cell": {"a": 4.23, "b": 4.23, "gamma": 120.0}}}, "ground_state": {"method": "r²SCAN", "program": "dft", "energy_above_hull_meV_per_atom": 0, "magnetic_order": "none"}, "notes_on_the_results": {"notes": ["The remaining notes are on the crystal's structure and ground state.", "Learned potentials relaxed some other structures of this formula and put them higher, and DFT didn't calculate them, so one may still be lower."]}, "run_times": {"this_property": ["The learned potential PET-OMat, first guess at the structure, which DFT may not use (3 atoms): 8 s on 4 vCPUs (AMD EPYC).", "The learned potential PET-OMat, screening and relaxations of candidate slabs, 3 runs (at most 128 atoms): from 22 s (1 face) to 49 s (7 faces) on 16 vCPUs, summing to 1.9 min.", "r²SCAN relaxation in a fixed cell, 3 runs (cell with vacuum, 3 steps): from 7 s (15 atoms, 16 k-points) to 13 s (21 atoms, 12 k-points) on 4 vCPUs (AMD EPYC), summing to 29 s.", "r²SCAN relaxation in a fixed cell, 5 runs (cell with vacuum, 3 steps): from 11 s (30 atoms, 12 k-points) to 25 s (60 atoms, 8 k-points) on 16 vCPUs (AMD EPYC), summing to 82 s.", "r²SCAN single point, 12 runs: from 4 s (3 atoms, 175 k-points) to 24 s (30 atoms, 20 k-points, cell with vacuum) on 4 vCPUs (AMD EPYC), summing to 2.0 min.", "r²SCAN single point, 4 runs (cell with vacuum): from 9 s (30 atoms, 15 k-points) to 17 s (60 atoms, 10 k-points) on 16 vCPUs, summing to 52 s.", "r²SCAN single point with band energies, 4 runs (cell with vacuum): from 8 s (21 atoms, 25 k-points, bands at 16 k-points) to 51 s (60 atoms, 10 k-points, bands at 21 k-points) on 16 vCPUs (AMD EPYC), summing to 1.9 min.", "r²SCAN single point with band energies (3 atoms, 5×5×5 k-mesh, bands at 1 k-point): 3 s on 4 vCPUs (AMD EPYC).", "HSE06 single point with band energies (3 atoms, 5×5×5 k-mesh, bands at 2 k-points): 6 s on 16 vCPUs (AMD EPYC).", "HSE06 single point, 4 runs (cell with vacuum): from 11 s (21 atoms, 9 k-points) to 69 s (42 atoms, 6 k-points) on 16 vCPUs (AMD EPYC), summing to 2.2 min.", "Together these used 2.4 vCPU-hours.", "These runs were for 4 cuts of its faces together."]}}